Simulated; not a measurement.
{"property": "binding of a point defect to a dislocation", "host": "AlAs", "host_structure": "zinc-blende", "dislocation": "perfect 60° dislocation", "burgers_vector": "1/2⟨110⟩, 4.02 Å long", "line": "⟨110⟩", "glide_plane": "{111}", "core": "Al core", "form": "glide set, with a 5/7 ring and a single period (rings as seen along the line)", "defect": "interstitial F", "series": ["Interstitials at the perfect 60° dislocation (Al core) in AlAs, by defect", "Interstitial F at the dislocations of AlAs, by dislocation"], "definition": "The defect's energy in the perfect crystal less that at its best place found at the core, each over the same cell without it, so that a positive value means attraction. The defect is defined by the atoms added and removed, and may take any shape. The main value has the Fermi level at the middle of each method's own gap, and on each side the charge that HSE06 makes stable there, among those found. The cores' own bands keep their filling.", "cell": "A periodic cell of 576 atoms, 16.1 Å long along the line, has two straight dislocations of opposite sign. Each lies 20 Å from the nearest other, and the cell was strained to cancel its mean stress, except along the line. They were begun undissociated, and the cell is too small for widely split partials. The two cores are chemically unlike, and can carry opposite charges, which shifts each one's electrostatic potential. One dislocation takes the defect.", "method": "Plane-wave PAW DFT in our DFT code, at 0 K, with no vibrations or spin–orbit coupling. Every run has a cutoff of 330 eV (the middle of its fade, and below the program's default for many elements), with our DFT code's larger frozen core for As, and Gaussian smearing of 0.01 eV. r²SCAN relaxed the structures, at its own lattice. The values in HSE06 and a dielectric-dependent r²SCAN hybrid (12.1% exact exchange, which is 1/ε∞ in r²SCAN) are single points on those. Each supercell's energy follows our DFT code's search for lower electronic states, magnetic ones included. The reference is a perfect supercell of 576 atoms with the same length along the line. Forces are under 0.02 eV/Å, at the k-point (¼, ¼, ¼). Charged cells have Kumagai and Oba's correction, with r²SCAN's static permittivity (a mean of 10.3), and the two cells are aligned by the potential at the atoms farthest from the cores. A charge counts only where our own test finds its carriers bound to the defect, and not spread through the cell or along a core. A carrier that only a hybrid's own relaxation would trap is missed.", "search": "At the core the learned potential PET-MAD made 96 relaxations, from unlike hollows and other places and from random leaps. At each charge of the main search another learned potential relaxed 76 starts. DFT relaxed 20 structures: the lowest of those, and at other charges its own lowest and some with a bond opened. The perfect crystal was searched likewise, with 11 in DFT.", "known_errors": "This kind of calculation missed its small check against measurements. In Si, r²SCAN binds neutral O 44% and neutral B 90% more strongly than measured, and neutral Au 53% more weakly, though measurements average over sites. A weaker check of sites, mostly against images of nitride alloys, passed with 9 of 10: in eight cases in GaN, AlN and diamond (four from one experiment) r²SCAN puts the solute on the observed side of the core, as its size alone would, and in GaN it picks the dislocation that gathers more Al, but not the one that gathers more Mg. Binding energies in other hosts, and the charge levels, are unchecked. In 15 repeats, a cell with 1.8 times the atoms changed r²SCAN's binding by 0.025 eV (3%) on average, and by up to 0.08 eV (20%) for a charged dopant in GaAs. In 5, a longer line changed it by 0.016 eV (1%) on average. In 29 random cases, two searches from different seeds, one twice as wide and neither with exchanges of atoms, gave main values within 0.05 eV in 25. For a vacancy and an interstitial in SiC they differed by 0.6 and 0.7 eV (19 and 66%). In 6 cases the energy at some charge differed by over 0.1 eV, so the other charges and the levels are less sure. On 67 bindings in 14 semiconductors, r²SCAN in VASP differed by 0.024 eV (2%) on average, and at most by 0.18 eV (43%), for Cu in InP. That leaves out five in which VASP ended in another spin state, and those in which it gave no value. In 58 tests of r²SCAN, PBEsol and RPBE on small cells, these settings gave forces within 0.5% of those at 600 eV with the default cores.", "charge": {"at_the_core": 0, "in_the_perfect_crystal": -1}, "binding_energy_eV": {"r²SCAN": 1.88, "HSE06": 1.91, "dielectric-dependent r²SCAN hybrid": 1.98}, "agreement": "All find attraction. They span 0.10 eV, or 5% of their mean size.", "by_charge": {"+3": {"r²SCAN at the core": "leaves holes in a band", "r²SCAN in the perfect crystal": "leaves holes in a band"}, "+1": {"r²SCAN at the core": "2 Al at 1.80 Å, 0.0 μB", "r²SCAN in the perfect crystal": "1 Al + 1 As at 1.75–1.94 Å, 0.0 μB", "binding_eV": {"r²SCAN": 3.08, "HSE06": 2.92}}, "0": {"r²SCAN at the core": "2 Al at 1.79–1.82 Å, 1.0 μB", "r²SCAN in the perfect crystal": "2 Al at 1.94 Å, 0.8 μB", "binding_eV": {"r²SCAN": 2.71, "HSE06": 2.86}}, "−1": {"r²SCAN at the core": "2 Al at 1.78–1.86 Å, 0.0 μB", "r²SCAN in the perfect crystal": "2 Al at 1.95–1.96 Å, 0.0 μB", "binding_eV": {"r²SCAN": 1.65, "HSE06": 1.66}}, "−2": {"r²SCAN at the core": "2 Al at 1.76–1.83 Å, 1.0 μB, but not stable while the clean core is neutral, so the core itself may hold these carriers", "r²SCAN in the perfect crystal": "not calculated"}, "−3": {"r²SCAN at the core": "2 Al at 1.76–1.83 Å, 0.0 μB, but not stable while the clean core is neutral, so the core itself may hold these carriers", "r²SCAN in the perfect crystal": "not calculated"}}, "charge_levels": {"about": "Transitions between the charges that count, in eV above the perfect crystal's valence edge, so with no shallow, hydrogen-like ones. HSE06 has only the charges that r²SCAN makes stable, or nearly so, in or near its gap, at the core or in the crystal. The core's are given only within the window in which the clean core stays neutral, as judged by the clean array's bands and by opening or forming a bond to trap two carriers, with like trials of one.", "r²SCAN": {"crystal's_gap": 1.81, "in_the_perfect_crystal": {"+1/−1": 0.14}, "window": [0.4, 1.21], "at_the_core": {"+1/0": 0.57, "0/−1": 1.13}, "binding_eV_with_the_Fermi_level_at_the_window's_ends": [2.56, 1.65]}, "HSE06": {"crystal's_gap": 2.09, "in_the_perfect_crystal": {"+1/−1": 0.42}, "window": [0.43, 1.48], "at_the_core": {"+1/0": 0.8, "0/−1": 1.29}, "binding_eV_with_the_Fermi_level_at_the_window's_ends": [2.9, 1.66]}}, "by_place": {"about": "r²SCAN's binding at each unlike place that it relaxed, with the charge −1 there and in the perfect crystal.", "columns": ["x from the core's middle (Å)", "y", "the clean site's volume (% over the crystal's)", "nearest atoms", "binding (eV)"], "rows": [[0.7, 0.6, 1.8, "2 Al at 1.78–1.86 Å", 1.65], [-0.2, 0.6, 5.8, "2 Al at 1.80–1.84 Å", 1.58], [4.3, 0.7, -1.2, "2 Al at 1.76–1.83 Å", 1.56], [0.8, 0.6, 1.8, "2 Al at 1.78–1.88 Å", 1.39], [4.3, 0.8, -1.2, "2 Al at 1.77–1.81 Å", 1.08], [4.3, 0.7, -1.2, "2 Al at 1.77–1.84 Å", 0.7]]}, "structures_in_r²SCAN": {"about": "Of the main states. Atoms are given in Å from the guest, with z along the line, and at the core y normal to {111}. The crystal's nearest neighbours are 2.46 Å apart. An interstitial's clean site is the six nearest atoms of the clean cell. A Löwdin charge depends on its basis, and suits only a comparison of the two places.", "clean_core": {"period_ang": 4.02, "in_8.03_ang_of_line": {"rings_of_3_4_5_or_7_atoms": {"5": 2, "7": 6}, "atoms_without_their_four_usual_neighbours": {"Al bonded to 1 Al and 2 As": 2, "Al bonded to 1 Al and 3 As": 2}}, "shortest_and_longest_bonds_ang": {"Al–As": [2.38, 2.64], "Al–Al": [2.53, 2.53]}, "least_and_greatest_bond_angle_deg": [92, 141]}, "at_the_core": {"ang_from_the_core's_middle": 0.9, "side": "the extra half-plane's (compressed)", "clean_site's_Voronoi_volume_percent_over_the_crystal's": 1.8, "electron's_potential_energy_at_the_clean_site_over_the_far_atoms'_eV": -0.02, "nearest_atoms": "2 Al at 1.79–1.82 Å", "host_atoms_that_moved_over_0.3_bonds": 1, "Lowdin_charge_e": -0.46, "moment_added_to_the_cell_muB": 1.0, "atoms": ["F 0.00 0.00 0.00", "Al 1.75 0.22 0.33", "Al -1.11 0.43 -1.38", "As 2.51 -0.89 -1.70", "As -2.98 -0.88 -0.67", "As -1.27 2.79 -1.16", "As 2.05 2.59 0.60", "As 2.38 -0.85 2.37", "Al 1.02 3.48 -1.39", "Al -0.94 0.44 3.77", "Al -2.22 -3.25 -0.29", "Al 1.54 0.18 -3.64", "As -1.24 2.63 2.83", "Al 1.75 -3.29 -1.90", "Al -0.98 0.39 -4.10", "Al 1.71 -3.27 2.11", "Al -2.42 3.44 0.88", "Al -4.10 0.02 1.32", "As -0.82 -3.92 1.80"]}, "in_the_perfect_crystal": {"nearest_atoms": "2 Al at 1.95–1.96 Å", "host_atoms_that_moved_over_0.3_bonds": 0, "Lowdin_charge_e": -0.5, "moment_added_to_the_cell_muB": 0.0, "charge_correction_eV": 0.07, "atoms": ["F 0.00 0.00 0.00", "Al -1.77 -0.81 0.00", "Al 0.18 1.95 0.00", "Al 1.38 -0.98 -2.01", "Al 1.38 -0.98 2.01", "As -2.27 1.60 0.00", "As -0.92 -1.85 -2.08", "As -0.92 -1.85 2.08", "As 1.44 1.49 -2.08", "As 1.44 1.49 2.08", "As 2.57 -1.81 0.00"]}}, "run_times": ["r²SCAN relaxation of the host alone in the dipole's cell, with a search for lower electronic states, in our DFT code (576 atoms): 31 s on one H100.", "a search of a defect's sites and shapes, with the learned potential PET-MAD, 2 runs (576 atoms): 365 to 539 s each on 16 vCPUs (AMD EPYC, AMD EPYC 9755).", "r²SCAN relaxation of the defect in the dipole's cell, with a search for lower electronic states, in our DFT code, 20 runs (577 atoms): 33 to 229 s each on one H100.", "relaxations with a learned potential, and not DFT, 11 runs (577 atoms): 5 to 23 s each on one shared H100.", "r²SCAN relaxation of the host after the guest has left, in the dipole's cell, with a search for lower electronic states, in our DFT code, 9 runs (576 atoms): 34 to 39 s each on one H100.", "HSE06 single point of the defect in the dipole's cell, with a search for lower electronic states, in our DFT code, 5 runs (577 atoms): 52 to 56 s each on one H100.", "HSE06 single point of the host alone in the dipole's cell, with a search for lower electronic states, in our DFT code (576 atoms): 49 s on one H100.", "r²SCAN relaxation of carriers that the clean core traps, in the dipole's cell, with a search for lower electronic states, in our DFT code, 6 runs (576 atoms): 59 to 169 s each on one H100.", "HSE06 single point of carriers that the clean core traps, in the dipole's cell, with a search for lower electronic states, in our DFT code, 3 runs (576 atoms): 52 to 53 s each on one H100.", "dielectric-dependent r²SCAN hybrid single point of the defect in the dipole's cell, with a search for lower electronic states, in our DFT code (577 atoms): 79 s on one H100.", "dielectric-dependent r²SCAN hybrid single point of the host alone in the dipole's cell, with a search for lower electronic states, in our DFT code (576 atoms): 70 s on one H100.", "r²SCAN relaxation of the host alone in the perfect supercell, with a search for lower electronic states, in our DFT code (576 atoms): 24 s on one H100.", "r²SCAN relaxation of the defect in the perfect supercell, with a search for lower electronic states, in our DFT code, 11 runs (577 atoms): 28 to 75 s each on one H100.", "HSE06 single point of the defect in the perfect supercell, with a search for lower electronic states, in our DFT code, 3 runs (577 atoms): 49 to 57 s each on one H100.", "HSE06 single point of the host alone in the perfect supercell, with a search for lower electronic states, in our DFT code (576 atoms): 50 s on one H100.", "dielectric-dependent r²SCAN hybrid single point of the defect in the perfect supercell, with a search for lower electronic states, in our DFT code (577 atoms): 71 s on one H100.", "dielectric-dependent r²SCAN hybrid single point of the host alone in the perfect supercell, with a search for lower electronic states, in our DFT code (576 atoms): 72 s on one H100."]}